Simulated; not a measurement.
{"formula": "Na3Cr(CO3)(PO4)", "space_group": "P2_1/m", "property": "electric field gradients and quadrupole couplings", "method": {"name": "r²SCAN+U (U = 1 eV on Cr)", "program": "dft", "known_error": "In our tests on 74 crystals, none a known magnet or with a U, 83 quadrupole couplings lay typically 10% from the measured ones, but small ones can be far off, and in four salts with nearly degenerate d orbitals Fe's Mössbauer splittings were mostly 1.6 to 3 times too large."}, "notes": ["The gradients are for atoms at rest. Vzz is the tensor's principal value of largest size. A coupling is the size of eQVzz/h, for the isotope's tabulated quadrupole moment Q (Stone, IAEA, INDC(NDS)-0833, 2021). A site's number counts its element's sites in the structure's order.", "The gradients are those of the magnetic state, whose order, uneven filling of the orbitals or slight distortion can give a site a gradient or an asymmetry that the structure's symmetry forbids. Where it makes a site's atoms differ, the largest is given. An NQR line leaves out the hyperfine field of that order, which would split it.", "The remaining notes are on the crystal's structure and ground state.", "In our tests on oxides, the gap in r²SCAN with a U missed measured ones by 0.5 eV on average, and was about as often too wide as too narrow.", "r²SCAN+U can choose the wrong magnetic order, or give one to a crystal that really has none."], "caution": "Some of these results are doubtful; see the notes after them.", "values": {"sites": {"Na1": {"Vzz_1e21_V_per_m2": 1.83, "asymmetry": 0.84, "Vzz_axis": "along b", "isotope": "23Na", "quadrupole_coupling_size_MHz": 4.61, "highest_NQR_line_MHz": 2.56}, "Na2": {"Vzz_1e21_V_per_m2": -1.35, "asymmetry": 0.62, "Vzz_axis": "towards a neighbouring O", "isotope": "23Na", "quadrupole_coupling_size_MHz": 3.39, "highest_NQR_line_MHz": 1.8}, "Cr": {"Vzz_1e21_V_per_m2": -3.77, "asymmetry": 0.22, "isotope": "53Cr", "quadrupole_coupling_size_MHz": 13.7, "highest_NQR_line_MHz": 6.89}, "C": {"Vzz_1e21_V_per_m2": 3.02, "asymmetry": 0.17}, "P": {"Vzz_1e21_V_per_m2": -1.14, "asymmetry": 0.24}, "O1": {"Vzz_1e21_V_per_m2": 8.5, "asymmetry": 0.13, "isotope": "17O", "quadrupole_coupling_size_MHz": 5.26, "highest_NQR_line_MHz": 1.57}, "O2": {"Vzz_1e21_V_per_m2": -12.0, "asymmetry": 0.96, "isotope": "17O", "quadrupole_coupling_size_MHz": 7.42, "highest_NQR_line_MHz": 1.98}, "O3": {"Vzz_1e21_V_per_m2": 8.38, "asymmetry": 0.41, "isotope": "17O", "quadrupole_coupling_size_MHz": 5.19, "highest_NQR_line_MHz": 1.51}, "O4": {"Vzz_1e21_V_per_m2": 12.1, "asymmetry": 0.92, "isotope": "17O", "quadrupole_coupling_size_MHz": 7.49, "highest_NQR_line_MHz": 2.01}, "O5": {"Vzz_1e21_V_per_m2": 12.0, "asymmetry": 0.54, "isotope": "17O", "quadrupole_coupling_size_MHz": 7.43, "highest_NQR_line_MHz": 2.12}, "O6": {"Vzz_1e21_V_per_m2": 8.62, "asymmetry": 0.18, "isotope": "17O", "quadrupole_coupling_size_MHz": 5.33, "highest_NQR_line_MHz": 1.59}}}, "structure": {"cell": {"a": 5.183, "b": 6.545, "c": 9.072, "beta": 91.12}, "sites": [["Na", "2e", 0.2164, 0.25, 0.09], ["Na", "4f", 0.248, 0.499, 0.7399], ["Cr", "2e", 0.7687, 0.25, 0.6443], ["C", "2e", 0.7168, 0.25, 0.9465], ["P", "2e", 0.316, 0.25, 0.4179], ["O", "2e", 0.1939, 0.25, 0.5691], ["O", "2e", 0.4881, 0.25, 0.8913], ["O", "2e", 0.6151, 0.25, 0.4359], ["O", "2e", 0.7572, 0.25, 0.0866], ["O", "2e", 0.9147, 0.25, 0.8601], ["O", "4f", 0.2361, 0.0621, 0.3236]], "relaxed_in": "r²SCAN+U (U = 1 eV on Cr)", "starting_structure": "a calculated one from the Materials Project"}, "ground_state": {"method": "r²SCAN+U", "program": "dft", "energy_above_hull_meV_per_atom": 56, "magnetic_order": "antiferromagnetic"}, "notes_on_the_results": {"notes": ["Where the asymmetry is near 1, Vzz's sign and axis say little.", "The remaining notes are on the crystal's structure and ground state.", "Learned potentials relaxed some other structures of this formula and put them higher, and DFT didn't calculate them, so one may still be lower.", "The electrons with a U may settle in several states, and this is the lowest that a search found in this cell."]}, "run_times": {"this_property": ["r²SCAN+U single point with electric field gradients (52 atoms, 60 k-points, spin-polarised): 2.1 min on 16 vCPUs (Intel Xeon)."]}}